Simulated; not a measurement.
{"property": "core-level binding energies and their shifts (XPS)", "surface": "bare Ru(0001)", "species": "B2H6 (diborane), after a reaction on the surface. It is split into B2H5 (bonded to the surface's Ru) and H (bonded to the surface's Ru). Within the adsorbate 2 B–H bonds opened.", "structure_from": "r²SCAN+rVV10 in our DFT code relaxed it, after a search with a learned potential. That search was for the whole adsorbate and met this product on the way, so other products may lie lower, and the barrier to it wasn't calculated. In that functional it lies at -3.62 eV from the clean slab and the free adsorbate.", "series": ["Core levels of the products of the adsorption of B2H6 on the close-packed faces of bare metals, changing the metal", "Core levels of the products of the adsorption of B2H6 on the metals, nitrides and oxides that meet in selective deposition, changing the surface", "Core levels of the products of the adsorption of B2H6 on Ru(0001), changing how the surface is ended"], "slab": "The slab was cut from the bulk crystal, with 4 atomic layers. The lowest 2 are held at the bulk's places. Here its cell has 64 Ru, 2 B and 6 H in all, on 1.01 nm², which makes 0.99 of the added species per nm².", "definition": "A binding energy is the energy that takes one electron out of that atom's core shell, with the other electrons relaxed and the nuclei held, as in the main line of an X-ray photoelectron spectrum (XPS). It counts from the Fermi level. For a shift from a gas, the clean face's work function is added. A shift is this line less the other, so that a positive one is a higher binding energy. Its initial-state part is the change in the depth of the shell's Kohn–Sham level without a hole, and its final-state part is the rest, which is negative where the hole is better screened. Satellites, multiplets and vibrations are left out.", "method": "Plane-wave PAW DFT in VASP 6.6.1, in r²SCAN, RPBE and PBEsol, all on that one structure, with a cutoff of 450 eV, real-space projectors, Gaussian smearing of 0.15 eV, a shifted 3×3 mesh, and the Coulomb kernel cut off across the vacuum. The PAW files are Ru, B and H. Each energy is the difference of two self-consistent total energies, with and without the hole (ΔSCF). The hole is spherical and has no spin, and the rest of the core is frozen. The runs have no spin. The electron goes to the Fermi level. Our own classical correction, for a charge and its mirror image with the calculated dipole, takes out the repulsion of the hole's periodic images. Charges are Bader's, from critic2, and count the hole's own. They're only a rough guide to a shift, since a hole makes its atom's basin swell, and the border between two atoms of one element moves easily. So a species' gain of Bader electrons overstates what the hole draws from the slab, most of all where its atom is bonded to the surface. A bond here is a distance within about 0.4 Å of the sum of two covalent radii.", "scale": "The calculation gives only differences, so each functional is made to match one measured line of each element, which no shift depends on: B 1s at 199.98 eV in BCl3 gas (as given by Beach, 1985); Ru 3d5/2 at 280 eV from the Fermi level in ruthenium (as given by the X-Ray Data Booklet).", "known_errors": "Our lab check was on faces of metals, clean and with atoms or small molecules. r²SCAN missed 19 measured shifts of the substrate's own top atoms by 0.07 eV on average, or 20% of their mean size (RPBE by 0.06 eV and PBEsol by 0.06 eV), and by 0.1 at most, and had the right sign in 15 of the 15 of 0.2 eV or more. It missed 34 binding energies by 0.20 eV on average, or 0.05% (RPBE by 0.26 eV and PBEsol by 0.27 eV), and by 0.7 at most. In a change of those from one species or surface to another it missed by 0.29 eV, or 23% of the changes' mean size. That met our own marks. It had no case like this one, with such a species on this sort of substrate, so these values' errors may be larger. On the molecules by which we chose the PAW files, r²SCAN's shifts differed on average from those of all-electron PySCF, whose whole core relaxes, by 0.10 eV for B (3%; 5 molecules; 0.12 eV in the final-state part alone) and 0.34 eV for Ru (5%; 3 molecules; 0.07 eV in the final-state part alone). In tests on Al, Cu or Ru, a line moved by 0.02 eV on average and 0.07 at most with the holes twice as far apart, at the same coverage (6 holes, in PBEsol); by 0.01 eV on average and 0.02 at most with a finer k-mesh (6 holes, in PBEsol); by 0.04 eV on average and 0.14 at most with a cutoff of 600 eV and exact projectors (6 holes, in r²SCAN). At the top of a tall species the holes' distance moved one by 0.11 eV. No thicker slab of a metal was tested. No shift of a surface species from a free molecule was checked against measurements, and such a one also has the error of the face's vacuum level. The lines are for this coverage, and include the field of the species in the other cells. In three PBEsol tests outside metals, a quarter of the coverage moved a line by 0.14 to 0.37 eV, or 14 to 27% of the species' change to the vacuum level. A line also depends on its structure: bonds 0.02 Å shorter moved one molecule's Hf 4f by 0.22 eV.", "substrate": {"about": "Its own lines are of a hole in a supercell of 96 atoms of the bulk crystal, at the slab's calculated lattice. The scales' crystals have lattices of their own, so even a pure metal's line can differ a little from the one that sets its scale.", "binding_energy_eV": {"Ru 3d5/2": {"r²SCAN": 279.99, "RPBE": 280.0, "PBEsol": 279.99}}, "clean_face's_work_function_eV": {"r²SCAN": 5.05, "RPBE": 4.87, "PBEsol": 5.17}, "work_function_with_the_species_in_r²SCAN_eV": 4.83}, "lines": [{"line": "B 1s", "atom": "B1", "which_is": "B in B2H5, bonded to 3 H and B, and to 3 Ru of the surface", "atoms_like_it_with_itself": 1, "bond_lengths_ang": {"H": [1.27, 1.3, 1.36], "B": [1.86], "surface Ru": [2.18, 2.2, 2.43]}, "height_over_the_clean_face's_outermost_heavy_atom_ang": 1.7, "binding_energy_eV": {"r²SCAN": 189.11, "RPBE": 189.49, "PBEsol": 189.38}, "shifts": [{"from": "free B2H6's B bonded to 4 H and B", "eV": {"r²SCAN": -2.64, "RPBE": -2.74, "PBEsol": -2.45}, "initial-state_part_in_r²SCAN_eV": 1.15, "final-state_part_in_r²SCAN_eV": -3.79}], "in_r²SCAN": {"bader_charge_without_and_with_the_hole_e": [1.09, -0.46], "species'_gain_of_bader_electrons_with_the_hole": 1.0, "correction_for_the_hole's_images_already_included_eV": 0.0}}, {"line": "B 1s", "atom": "B2", "which_is": "B in B2H5, bonded to 3 H and B, and to 2 Ru of the surface", "atoms_like_it_with_itself": 1, "bond_lengths_ang": {"H": [1.2, 1.33, 1.43], "B": [1.86], "surface Ru": [2.15, 2.34]}, "height_over_the_clean_face's_outermost_heavy_atom_ang": 1.9, "binding_energy_eV": {"r²SCAN": 188.94, "RPBE": 189.32, "PBEsol": 189.21}, "shifts": [{"from": "free B2H6's B bonded to 4 H and B", "eV": {"r²SCAN": -2.81, "RPBE": -2.92, "PBEsol": -2.62}, "initial-state_part_in_r²SCAN_eV": 0.9, "final-state_part_in_r²SCAN_eV": -3.71}], "in_r²SCAN": {"bader_charge_without_and_with_the_hole_e": [1.16, -0.37], "species'_gain_of_bader_electrons_with_the_hole": 0.99, "correction_for_the_hole's_images_already_included_eV": -0.01}}, {"line": "Ru 3d5/2", "atom": "Ru3", "which_is": "surface Ru bonded to H and 9 Ru, and to 2 B of the species", "atoms_like_it_with_itself": 1, "bond_lengths_ang": {"H": [1.86], "Ru": "2.61 to 2.80", "species B": [2.15, 2.18]}, "height_over_the_clean_face's_outermost_heavy_atom_ang": 0.0, "binding_energy_eV": {"r²SCAN": 279.84, "RPBE": 279.85, "PBEsol": 279.83}, "shifts": [{"from": "the substrate's own line", "eV": {"r²SCAN": -0.16, "RPBE": -0.14, "PBEsol": -0.16}, "initial-state_part_in_r²SCAN_eV": -0.24, "final-state_part_in_r²SCAN_eV": 0.08}], "in_r²SCAN": {"bader_charge_without_and_with_the_hole_e": [-0.01, -0.33], "correction_for_the_hole's_images_already_included_eV": 0.0}}, {"line": "Ru 3d5/2", "atom": "Ru4", "which_is": "surface Ru bonded to H and 9 Ru", "atoms_like_it_with_itself": 2, "bond_lengths_ang": {"H": [1.9], "Ru": "2.57 to 2.80"}, "height_over_the_clean_face's_outermost_heavy_atom_ang": 0.0, "binding_energy_eV": {"r²SCAN": 279.62, "RPBE": 279.63, "PBEsol": 279.64}, "shifts": [{"from": "the substrate's own line", "eV": {"r²SCAN": -0.37, "RPBE": -0.36, "PBEsol": -0.35}, "initial-state_part_in_r²SCAN_eV": -0.29, "final-state_part_in_r²SCAN_eV": -0.08}], "in_r²SCAN": {"bader_charge_without_and_with_the_hole_e": [0.03, -0.25], "correction_for_the_hole's_images_already_included_eV": 0.0}}, {"line": "Ru 3d5/2", "atom": "Ru5", "which_is": "surface Ru bonded to H and 9 Ru, and to B of the species", "atoms_like_it_with_itself": 3, "bond_lengths_ang": {"H": [1.79], "Ru": "2.63 to 2.74", "species B": [2.34]}, "height_over_the_clean_face's_outermost_heavy_atom_ang": 0.1, "binding_energy_eV": {"r²SCAN": 279.81, "RPBE": 279.82, "PBEsol": 279.82}, "shifts": [{"from": "the substrate's own line", "eV": {"r²SCAN": -0.18, "RPBE": -0.17, "PBEsol": -0.17}, "initial-state_part_in_r²SCAN_eV": -0.19, "final-state_part_in_r²SCAN_eV": 0.01}], "in_r²SCAN": {"bader_charge_without_and_with_the_hole_e": [0.04, -0.25], "correction_for_the_hole's_images_already_included_eV": 0.0}}], "agreement_of_the_functionals": {"shifts_whose_sign_they_agree_on": 5, "shifts_whose_sign_they_disagree_on": 0, "their_mean_span": "0.13 eV, or 10% of the shifts' mean size"}, "clean_face's_top_atoms'_binding_energies_in_r²SCAN_eV": ["Ru bonded to 9 Ru, 0.0 Å deep: 279.65", "Ru bonded to 12 Ru, 2.0 Å deep: 280.16"], "structure": {"about": "In Å, with z along the outward normal. The atoms with lines are numbered, and the rest of the species and the slab's nearest atoms follow.", "cell_ang": [[10.788, 0.0, 0.0], [-5.394, 9.343, 0.0], [0.0, 0.0, 20.0]], "atoms": ["B1 0.00 0.00 0.00", "B2 0.95 1.59 0.20", "Ru3 1.36 0.51 -1.61", "Ru4 2.79 -1.89 -1.66", "Ru5 0.05 2.81 -1.59", "H 1.81 1.86 0.99", "H 0.08 2.59 0.19", "H -1.33 0.30 0.05", "H 0.23 0.71 1.07", "H 0.13 -1.21 0.35", "Ru -1.35 0.45 -1.67", "H 2.73 -0.29 -0.65", "Ru 0.05 -1.84 -1.59", "Ru 2.75 -3.42 -3.72", "Ru 4.08 -1.08 -3.72", "Ru 0.05 1.26 -3.74", "Ru 1.40 -1.10 -3.74", "Ru 4.08 -4.17 -1.67", "Ru 1.40 3.59 -3.71", "Ru -1.30 3.59 -3.72", "Ru 2.76 1.27 -3.74", "Ru 5.45 -1.86 -1.67", "Ru 1.40 -4.20 -1.67", "Ru 2.76 2.83 -1.66", "Ru 1.39 5.16 -1.67", "Ru 4.13 0.47 -1.67", "Ru -2.67 2.84 -1.67", "Ru 2.71 7.45 -1.68", "Ru 6.76 0.49 -1.68"]}, "run_times": ["the ground state of a slab in VASP, in PBEsol and then RPBE and then r²SCAN (72 atoms): 1,565 s on 16 vCPUs (AMD EPYC).", "a core hole of a slab in VASP, in PBEsol and then RPBE and then r²SCAN, 5 runs (72 atoms): 968 to 2,534 s each on 16 vCPUs (AMD EPYC)."]}